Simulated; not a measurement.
{"formula": "Y2Fe3Al14", "space_group": "P6_3/mmc", "property": "relaxed structure and formation energy", "method": {"name": "r²SCAN", "program": "dft", "known_error": "On magnetic metals in our tests, it missed measured formation enthalpies by 0.08 eV per atom and volumes by 2% on average. Its competing phases and elements may have used any of our builds. Put on one zero, their energies agreed within 0.13 meV per atom in nine of ten, but about one magnetic run in fifty ended in another state."}, "notes": ["A learned potential took the relaxation's first steps, and DFT finished it. No distortion of lower symmetry was looked for, except any that an order of spins or orbitals brings, so the crystal may be unstable against one.", "The hull is built from a list of measured and predicted phases of these elements, in the same method. Most of those were relaxed by a learned potential and then loosely by DFT, which in a few left the potential's cell as it was.", "In our tests the cohesive energies of 22 transition metals missed by 0.4 eV per atom on average, and a compound carries its elements' errors in proportion.", "The states at the Fermi level are averaged over about 0.1 eV.", "A label such as Y1 counts that element's sites, in the structure's order.", "The formation energy is relative to hcp Y (ferromagnetic in r²SCAN, unlike the real metal; the moments lower that metal by about 40 meV per Y atom), ferromagnetic bcc Fe and fcc Al.", "Our list of phases has no other structure of this formula, so none was compared.", "r²SCAN puts the magnetic metals Cr, Fe and Co too low in energy beside many of their compounds, so one that has been made can seem unstable, most of all where that element is among its competing phases. In our tests, the formation energies of CoSb, Co₂P, Zr₂Co, HfCo₂, FeGe, FeSi and Cr₃Si lay about 0.1 to 0.2 eV per atom above measured ones, but those of Pt's alloys with Cr or Fe (CrPt₃, FePt, FePt₃ and Fe₃Pt) lay about as far below."], "caution": "Some of these results are doubtful; see the notes after them.", "values": {"formation_energy_eV_per_atom": -0.339, "energy_above_hull_meV_per_atom": 7, "cohesive_energy_eV_per_atom": 4.16, "band_gap_eV": 0.0, "states_at_fermi_level_per_eV_per_atom": 0.39, "unenhanced_sommerfeld_coefficient_mJ_per_K2_per_mol_of_atoms": 0.92, "density_g_per_cm3": 4.04, "volume_Å3_per_atom": 15.65, "magnetic_order": "ferromagnetic", "kind_of_order_is_decided_in_this_method": false, "net_moment_μB_per_formula_unit": 0.82, "dimensions_of_bonding": 3, "is_polar": false, "nearest_neighbours_Å": {"Fe–Al": 2.52, "Al–Al": 2.55, "Y–Al": 2.99}, "neighbours": {"Y1": "18 Al (6 at 3.17, 6 at 3.33 and 6 at 3.56 Å)", "Y2": "14 Al (2 at 2.99, 6 at 3.09 and 6 at 3.17 Å) and 6 Fe at 3.36 Å", "Fe": "10 Al (4 at 2.52, 4 at 2.54 and 2 at 2.69 Å) and 2 Y at 3.36 Å [icosahedron]", "Al1": "10 Al (3 at 2.65, 1 at 2.75 and 6 at 2.97 Å), 3 Fe at 2.69 Å and 1 Y at 2.99 Å", "Al2": "2 Fe at 2.54 Å, 8 Al at 2.55 to 2.97 Å and 2 Y at 3.09 and 3.17 Å", "Al3": "2 Fe at 2.52 Å, 7 Al (1 at 2.65, 4 at 2.69 and 2 at 2.74 Å) and 3 Y (1 at 3.17, 1 at 3.33 and 1 at 3.56 Å)"}, "lowest_mixture_of_other_formulas": [{"formula": "YFe2Al10", "space_group": "Cmcm", "share_of_atoms": 0.456, "formation_energy_eV_per_atom": -0.303, "structure_is_from": "the Materials Project"}, {"formula": "YFe3Al9", "space_group": "C2/m", "share_of_atoms": 0.38, "formation_energy_eV_per_atom": -0.344, "structure_is_from": "the Materials Project"}, {"formula": "YAl3", "space_group": "P6_3/mmc", "share_of_atoms": 0.164, "formation_energy_eV_per_atom": -0.468, "structure_is_from": "the Materials Project"}], "energy_above_that_mixture_meV_per_atom": 7}, "structure": {"cell": {"a": 8.87, "c": 8.727}, "sites": [["Y", "2b", 0, 0, 0.25], ["Y", "2c", "1/3", "2/3", 0.25], ["Fe", "6g", 0.5, 0, 0], ["Al", "4f", "1/3", "2/3", 0.5927], ["Al", "12j", 0.3727, 0.0326, 0.25], ["Al", "12k", 0.1734, 0.3468, 0.0209]], "relaxed_in": "r²SCAN", "before_relaxation": {"source": "a calculated one from the Alexandria database", "space_group": "P6_3/mmc", "cell": {"a": 8.921, "c": 8.791}, "sites": [["Y", "2b", 0, 0, 0.25], ["Y", "2c", "1/3", "2/3", 0.25], ["Fe", "6g", 0.5, 0, 0], ["Al", "4f", "1/3", "2/3", 0.5947], ["Al", "12j", 0.373, 0.0328, 0.25], ["Al", "12k", 0.174, 0.348, 0.0218]]}}, "notes_on_the_results": {"notes": ["The relaxed crystal is itself among the listed phases, one from Alexandria.", "The magnetic order is undecided, since the lowest states are too close to rank with confidence. DFT often gives a metal weak moments that the real one lacks, so this one's may not be real."]}, "run_times": {"relaxation_and_ground_state": ["The learned potential PET-OMat, first guess at the structure, which DFT may not use (38 atoms): 10 s on 4 vCPUs (AMD EPYC).", "r²SCAN single point (38 atoms, 3×3×3 k-mesh, spin-polarised): 34 s on 4 vCPUs (AMD EPYC).", "r²SCAN single point, 23 runs: from 9 s (38 atoms, 5×5×5 k-mesh, light settings) to 4.0 min (76 atoms, 108 k-points, spin-polarised) on 16 vCPUs (AMD EPYC), summing to 26 min.", "r²SCAN relaxation, 9 runs (38 atoms): from 20 s (5×5×5 k-mesh, 4 steps) to 5.3 min (144 k-points, spin-polarised, 8 steps) on 16 vCPUs (AMD EPYC), summing to 14 min.", "r²SCAN single point, 2 runs (38 atoms, 5×5×5 k-mesh, spin-polarised, light settings): 1.9 to 4.2 min each on 16 vCPUs (AMD EPYC).", "r²SCAN relaxation (38 atoms, 5×5×5 k-mesh, spin-polarised, 4 steps): 9.2 min on 16 vCPUs (AMD EPYC).", "r²SCAN relaxation (38 atoms, 4×4×4 k-mesh, spin-polarised, 6 steps): 27 min on 32 vCPUs (AMD EPYC).", "r²SCAN relaxation, with its SCF unconverged (38 atoms, 4×4×4 k-mesh, spin-polarised, 6 steps): 23 min on 16 vCPUs (AMD EPYC).", "r²SCAN single point with band energies (38 atoms, 144 k-points, bands at 100 k-points, spin-polarised): 2.0 min on 16 vCPUs (AMD EPYC).", "Together these used 36 vCPU-hours."]}}